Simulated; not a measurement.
{"formula": "Cs5TaO4Cl2", "space_group": "Amm2", "property": "effective masses", "method": {"name": "r²SCAN+rVV10 without spin–orbit coupling or phonons, as the bare bands' conductivity masses, averaged over each edge's carriers at 300 K", "program": "The DFT code and BoltzTraP2 26.3.1", "known_error": "We have no test on bands as narrow as its holes', whose masses depend strongly on the functional, and whose real carriers often hop as small polarons, while in our tests the electrons' masses of 12 semiconductors were 8% off HSE06's."}, "notes": ["A carrier's mass is the harmonic mean over directions.", "The distance to the next band is the least at one k-point, among the states within 0.1 eV of the edge.", "Coordinates of k are in the reciprocal axes of the conventional cell.", "The remaining notes are on the crystal's structure and ground state.", "In a wide-gap oxide of Ti, V, Nb, Ta, Mo or W, the gap in r²SCAN+rVV10 is typically 0 to 15% below the measured edge of absorption, by our tests."], "values": {"electron_mass_mₑ": 0.48, "electron_masses_by_direction_mₑ": {"along b": 0.43, "along c": 0.5, "along a": 0.51}, "electron_density_of_states_mass_mₑ": 0.47, "effective_density_of_conduction_states_at_300_K_per_cm3": 8e+18, "conduction_bottom_at": "Γ", "distance_to_the_next_conduction_band_eV": 0.86, "hole_mass_mₑ": 8.3, "hole_masses_by_direction_mₑ": {"along a": 3.6, "along b": 25, "along c": 25}, "hole_density_of_states_mass_mₑ": 14, "effective_density_of_valence_states_at_300_K_per_cm3": 1.3e+21, "valence_top_at": "zone-boundary point k = (0, 0.5, 0.5)", "distance_to_the_next_valence_band_eV": 0.0}, "structure": {"cell": {"a": 9.183, "b": 10.878, "c": 7.029}, "sites": [["Cs", "2a", 0, 0, 0], ["Cs", "8f", 0.2939, 0.1781, 0.3676], ["Ta", "2b", 0.5, 0, 0.8746], ["O", "4c", 0.3363, 0, 0.0303], ["O", "4e", 0.5, 0.1393, 0.7195], ["Cl", "4d", 0, 0.1926, 0.6376]], "relaxed_in": "r²SCAN+rVV10", "starting_structure": "a calculated one from the Alexandria database"}, "ground_state": {"method": "r²SCAN+rVV10", "program": "dft", "energy_above_hull_meV_per_atom": 62, "magnetic_order": "none"}, "notes_on_the_results": {"notes": ["The valence band comes within 0.02 eV of its top at Γ too."]}, "run_times": {"this_property": ["r²SCAN+rVV10 single point with band energies, 5 runs (12 atoms, 32 k-points): from 12 s (bands at 36 k-points) to 33 s (bands at 320 k-points) on 16 vCPUs (Intel Xeon), summing to 1.9 min.", "r²SCAN+rVV10 single point with band energies, 2 runs (12 atoms, 32 k-points): 9 s (bands at 1 k-point) and 42 s (bands at 21 k-points) on 4 vCPUs (Intel Xeon).", "BoltzTraP2, band interpolation and Boltzmann transport (12 atoms, 5 bands, 312 irreducible k-points): 8 s on 4 vCPUs (AMD EPYC).", "Together these used 35 vCPU-minutes."]}}